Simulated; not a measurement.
{"formula": "Zr3RuIr2Ga3", "space_group": "P-62m", "property": "Bader charges", "method": {"name": "r²SCAN, with Bader's analysis of the density", "program": "our DFT code", "known_error": "In our tests on over 100 crystals, our DFT code's and VASP's mean charges of an element differed by 0.01 e in the median, and by about 0.3 e at most, in perchlorates, where our DFT code's match a calculation with all the electrons."}, "notes": ["A Bader charge is not an oxidation state: in a salt it's usually smaller, and in an alloy it also counts how the atoms share the space.", "Our own script averages the atoms' charges, and gives any maximum of the density on a bond between two like atoms of a non-metal or metalloid to those atoms.", "Electrons between the atoms, as in an electride, count as an atom's unless the density has a maximum there.", "The values leave out spin–orbit coupling."], "structure": {"cell": {"a": 7.359, "c": 3.242}, "sites": [["Zr", "3f", 0.3873, 0, 0], ["Ru", "1a", 0, 0, 0], ["Ir", "2d", "1/3", "2/3", 0.5], ["Ga", "3g", 0.7239, 0, 0.5]], "relaxed_in": "r²SCAN", "starting_structure": "a calculated one from the Open Quantum Materials Database"}, "values": {"mean_charges_e": {"Zr": 1.66, "Ru": -1.12, "Ir": -1.88, "Ga": -0.03}, "mean_basin_volumes_Å3": {"Zr": 13.2, "Ru": 19.8, "Ir": 23.4, "Ga": 15.2}}, "ground_state": {"method": "r²SCAN", "program": "our DFT code", "energy_above_hull_meV_per_atom": 0, "magnetic_order": "none"}, "run_times": {"this_property": ["Our DFT code, r²SCAN single point with Bader charges (9 atoms, 735 k-points): 33 s on 4 vCPUs (AMD EPYC)."]}}